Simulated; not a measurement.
{"formula": "NiCuAs6", "space_group": "C2/m", "property": "band gap", "method": {"name": "HSE06, without phonons or spin–orbit coupling", "program": "dft", "known_error": "In our tests HSE06 closed several narrow gaps, of up to 0.3 eV, and an optical one of 0.75 eV. A zero can also be false where the real crystal has a lower symmetry."}, "structure": {"cell": {"a": 11.89, "b": 8.44, "c": 8.458, "beta": 134.64}, "sites": [["Ni", "4e", 0.25, 0.25, 0], ["Cu", "4f", 0.25, 0.25, 0.5], ["As", "4i", 0.1462, 0, 0.2903], ["As", "4i", 0.1475, 0, 0.9953], ["As", "8j", 0.0065, 0.3516, 0.6535], ["As", "8j", 0.1484, 0.3527, 0.1419]], "relaxed_in": "r²SCAN", "starting_structure": "a calculated one from the Alexandria database"}, "values": {"band_gap_eV": 0.0}, "ground_state": {"method": "r²SCAN", "program": "dft", "energy_above_hull_meV_per_atom": 44, "band_gap_eV": 0.0, "magnetic_order": "none"}, "run_times": {"this_property": ["HSE06 single point with band energies (16 atoms, 60 k-points, bands at 12 k-points): 1.8 min on 16 vCPUs (Intel Xeon)."]}}